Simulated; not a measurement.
{"formula": "Ca8BiAs5", "space_group": "I-4", "property": "electric field gradients and quadrupole couplings", "method": {"name": "r²SCAN+rVV10", "program": "dft", "known_error": "In our tests on 74 crystals, 83 quadrupole couplings of various elements lay typically 10% from the measured ones, and within 25% four times in five, though small ones can be far off."}, "notes": ["The gradients are for atoms at rest. Vzz is the tensor's principal value of largest size. A coupling is the size of eQVzz/h, for the isotope's tabulated quadrupole moment Q (Stone, IAEA, INDC(NDS)-0833, 2021, and for Bi arXiv:2503.19488). A site's number counts its element's sites in the structure's order. The gradients are calculated with harder PAW data than usual, which can change the gradients at elements other than Bi by about a tenth.", "Spin–orbit coupling is left out, which can move the gradients at and beside Bi. In our tests it moved some heavy elements' by next to nothing, and Bi's in Bi₂Se₃ by over half."], "caution": "Some of these results are doubtful; see the notes after them.", "structure": {"cell": {"a": 9.05, "c": 8.916}, "sites": [["Ca", "8g", 0.0695, 0.1877, 0.3129], ["Ca", "8g", 0.076, 0.3351, 0.9445], ["Bi", "2a", 0, 0, 0], ["As", "2c", 0, 0.5, 0.25], ["As", "8g", 0.1311, 0.2521, 0.6294]], "relaxed_in": "r²SCAN+rVV10", "starting_structure": "a calculated one from the Alexandria database"}, "values": {"sites": {"Ca1": {"Vzz_1e21_V_per_m2": -0.53, "asymmetry": 0.17, "isotope": "43Ca", "quadrupole_coupling_size_MHz": 0.523, "highest_NQR_line_MHz": 0.112}, "Ca2": {"Vzz_1e21_V_per_m2": -1.21, "asymmetry": 1.0, "isotope": "43Ca", "quadrupole_coupling_size_MHz": 1.2, "highest_NQR_line_MHz": 0.229}, "Bi": {"Vzz_1e21_V_per_m2": 13.8, "asymmetry": 0.0, "Vzz_axis": "along c", "isotope": "209Bi", "quadrupole_coupling_size_MHz": 141, "highest_NQR_line_MHz": 23.5}, "As1": {"Vzz_1e21_V_per_m2": 5.34, "asymmetry": 0.0, "isotope": "75As", "quadrupole_coupling_size_MHz": 40.2, "highest_NQR_line_MHz": 20.1}, "As2": {"Vzz_1e21_V_per_m2": 8.45, "asymmetry": 0.44, "isotope": "75As", "quadrupole_coupling_size_MHz": 63.5, "highest_NQR_line_MHz": 32.8}}}, "ground_state": {"method": "r²SCAN+rVV10", "program": "dft", "energy_above_hull_meV_per_atom": 47, "magnetic_order": "none"}, "notes_on_the_results": {"notes": ["By Löwdin's projections, Bi's p orbital along the axis of Vzz holds 1.29 electrons, and the two across it 1.32 each on average. These counts move charge from anions to cations, so they compare only between sites with like neighbours, and to about 0.03 electron. In our tests an imbalance of under 0.2 electron followed the gradient poorly.", "At Ca1, Ca2, As1 and As2, a coarser mesh of k-points may change the gradient by up to a quarter, or by 0.04 × 10²¹ V/m² where it is small.", "Where the asymmetry is near 1, Vzz's sign and axis say little.", "The remaining notes are on the crystal's structure and ground state.", "The ground state's Fermi level lies about 0.6 eV below a gap of about 1.6 eV, with 2 holes between them for every 14 atoms.", "Spin–orbit coupling takes the ground state's density of states at the Fermi level from 0.62 to 0.44 per eV per atom. So large a change may come from a sharp peak, and is then unreliable."]}, "run_times": {"this_property": ["r²SCAN+rVV10 single point with electric field gradients, 2 runs (14 atoms, 800 eV cutoff): 41 s (256 k-points) and 43 s (500 k-points) on 16 vCPUs (AMD EPYC).", "r²SCAN+rVV10 single point (14 atoms, 256 k-points): 20 s on 16 vCPUs (AMD EPYC).", "Together these used 28 vCPU-minutes."]}}